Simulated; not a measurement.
{"formula": "SrIr2In2", "space_group": "P2_1/m", "property": "plasma frequency and Fermi velocity", "method": {"name": "r²SCAN", "program": "The DFT code and BoltzTraP2 26.3.1", "known_error": "In our tests on 28 metals, its plasma frequencies missed the measured ones by 13% in the median and were mostly too high, most of all in the magnets Fe and FeSn, at 1.7 and 2.6 times the measured."}, "notes": ["BoltzTraP2 interpolated the bands from 264 irreducible k-points. The sums over the Fermi surface are at 300 K, without spin–orbit coupling. The plasma frequency is Drude's, unscreened. All electrons are taken to have one mean free path λ, which isn't calculated. Correlations that make electrons heavier are left out."], "caution": "The crystal's structure or ground state is in some doubt; see the notes after the results.", "structure": {"cell": {"a": 4.678, "b": 4.403, "c": 11.112, "beta": 95.66}, "sites": [["Sr", "2e", 0.1975, 0.25, 0.251], ["Ir", "2e", 0.2814, 0.25, 0.6337], ["Ir", "2e", 0.8656, 0.25, 0.9981], ["In", "2e", 0.3426, 0.25, 0.8767], ["In", "2e", 0.7513, 0.25, 0.5045]], "relaxed_in": "r²SCAN", "starting_structure": "a calculated one from the Alexandria database"}, "values": {"plasma_frequency_eV": 3.43, "rms_fermi_velocity_1e5_m_per_s": 4.61, "resistivity_times_mean_free_path_1e-16_ohm_m2": 20.3, "lowest_plasma_frequency_eV": 2.49, "highest_plasma_frequency_eV": 4.39, "resistivity_times_mean_free_path_along_best_axis_1e-16_ohm_m2": 12.6, "resistivity_times_mean_free_path_along_worst_axis_1e-16_ohm_m2": 45.5}, "ground_state": {"method": "r²SCAN", "program": "dft", "energy_above_hull_meV_per_atom": 56, "magnetic_order": "none"}, "notes_on_the_results": {"notes": ["The plasma frequency is 4.39 eV at 4° from a, 3.14 along b and 2.49 at 4° from the normal to the ab plane, with a root mean square of 3.43. On their own k-mesh, these sums have 0.48 states per eV and atom at the Fermi level.", "The resistivity times λ is 12.6 × 10⁻¹⁶ Ω m² at 2° from a, 21.7 along b and 45.5 at 2° from the normal to the ab plane, with a harmonic mean of 20.3.", "The remaining notes are on the crystal's structure and ground state.", "The crystal lies 56 meV per atom above another structure of this formula, one from OQMD in space group I4/mmm."]}, "run_times": {"this_property": ["r²SCAN single point with band energies, 3 runs (10 atoms, 210 k-points): from 19 s (bands at 100 k-points) to 36 s (bands at 320 k-points) on 16 vCPUs (Intel Xeon), summing to 78 s.", "BoltzTraP2, band interpolation and Boltzmann transport, 2 runs (10 atoms): 4 s (7 bands, 100 irreducible k-points) and 4 s (8 bands, 264 irreducible k-points) on 4 vCPUs (AMD EPYC).", "Together these used 21 vCPU-minutes."]}}